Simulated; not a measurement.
{"formula": "Zr4Ir3Pd", "space_group": "Pm", "property": "relaxed structure and formation energy", "method": {"name": "r²SCAN", "program": "dft", "known_error": "On alloys and other crystals with few anions or none in our tests, it missed measured formation enthalpies by 0.05 eV per atom and volumes by 1.5% on average. Its competing phases and elements may have used one too. Put on one zero, their energies agreed within 0.13 meV per atom in nine of ten, but about one magnetic run in fifty ended in another state."}, "notes": ["A learned potential took the relaxation's first steps, and DFT finished it. No distortion of lower symmetry was looked for, except any that an order of spins or orbitals brings, so the crystal may be unstable against one.", "The values with spin–orbit coupling rest on a further run, with no atom moved. All the others leave it out.", "The hull is built from a list of measured and predicted phases of these elements, in the same method. Most of those were relaxed by a learned potential and then loosely by DFT, which in a few left the potential's cell as it was.", "In our tests the cohesive energies of 22 transition metals missed by 0.4 eV per atom on average, and a compound carries its elements' errors in proportion.", "The states at the Fermi level are averaged over about 0.1 eV.", "A label such as Zr1 counts that element's sites, in the structure's order.", "Our list of phases has no other structure of this formula, so none was compared."], "values": {"formation_energy_eV_per_atom": -0.913, "energy_above_hull_meV_per_atom": 4, "cohesive_energy_eV_per_atom": 6.94, "band_gap_eV": 0.0, "states_at_fermi_level_per_eV_per_atom": 0.74, "unenhanced_sommerfeld_coefficient_mJ_per_K2_per_mol_of_atoms": 1.75, "density_g_per_cm3": 11.74, "volume_Å3_per_atom": 18.53, "magnetic_order": "none", "formation_energy_with_spin_orbit_eV_per_atom": -0.905, "band_gap_with_spin_orbit_eV": 0.0, "states_at_fermi_level_with_spin_orbit_per_eV_per_atom": 0.74, "dimensions_of_bonding": 3, "is_polar": true, "nearest_neighbours_Å": {"Zr–Ir": 2.63, "Zr–Pd": 2.73}, "neighbours": {"Zr1 and Zr2": "5 Ir at 2.63 to 2.99 Å, 2 Pd at 2.84 to 2.85 Å and 8 Zr at 3.23 to 3.65 Å", "Zr3": "2 Pd at 2.73 and 2.92 Å, 5 Ir (2 at 2.78, 2 at 2.79 and 1 at 2.84 Å) and 8 Zr at 3.28 to 3.65 Å", "Zr4": "6 Ir at 2.70 to 2.94 Å, 1 Pd at 2.84 Å and 8 Zr at 3.28 to 3.62 Å", "Ir1": "7 Zr at 2.63 to 2.96 Å and 4 Ir (2 at 2.93, 1 at 3.17 and 1 at 3.28 Å)", "Ir2": "7 Zr at 2.70 to 2.99 Å, 2 Pd at 2.88 Å and 2 Ir at 3.17 and 3.28 Å", "Ir3": "7 Zr at 2.70 to 2.94 Å, 2 Ir at 2.93 Å and 2 Pd at 3.23 and 3.24 Å", "Pd": "7 Zr at 2.73 to 2.92 Å and 4 Ir (2 at 2.88, 1 at 3.23 and 1 at 3.24 Å)"}, "lowest_mixture_of_other_formulas": [{"formula": "ZrIr", "space_group": "Cmcm", "share_of_atoms": 0.5, "formation_energy_eV_per_atom": -0.972, "structure_is_from": "the Materials Project"}, {"formula": "Zr2IrPd", "space_group": "P2_1/m", "share_of_atoms": 0.5, "formation_energy_eV_per_atom": -0.863, "structure_is_by_analogy": true}], "energy_above_that_mixture_meV_per_atom": 4}, "structure": {"cell": {"a": 5.405, "b": 4.419, "c": 6.205, "beta": 90.14}, "sites": [["Zr", "1a", 0, 0, 0], ["Zr", "1a", 0.2239, 0, 0.4822], ["Zr", "1b", 0.5059, 0.5, 0.8442], ["Zr", "1b", 0.7177, 0.5, 0.3403], ["Ir", "1a", 0.5322, 0, 0.1153], ["Ir", "1a", 0.6961, 0, 0.6251], ["Ir", "1b", 0.1936, 0.5, 0.2114], ["Pd", "1b", 0.0242, 0.5, 0.7118]], "relaxed_in": "r²SCAN", "before_relaxation": {"source": "a guess, made by putting other elements into another crystal's structure, and relaxing or resizing it with learned potentials", "space_group": "Pm", "cell": {"a": 5.44, "b": 4.439, "c": 6.155, "beta": 90.38}, "sites": [["Zr", "1a", 0, 0, 0], ["Zr", "1a", 0.2247, 0, 0.485], ["Zr", "1b", 0.5053, 0.5, 0.8489], ["Zr", "1b", 0.7165, 0.5, 0.3471], ["Ir", "1a", 0.532, 0, 0.1218], ["Ir", "1a", 0.693, 0, 0.6299], ["Ir", "1b", 0.191, 0.5, 0.2146], ["Pd", "1b", 0.0206, 0.5, 0.7158]]}}, "notes_on_the_results": {"notes": ["The formation energy is relative to ω-Zr (lower in r²SCAN than its usual form), fcc Ir and fcc Pd (ferromagnetic in r²SCAN, unlike the real metal; the moments lower it by about 10 meV per atom).", "The relaxed crystal is itself among the listed phases, one built by analogy with a form of Ir₃PdGe₄.", "No lower state came from starting with parallel or opposed spins."]}, "run_times": {"relaxation_and_ground_state": ["The learned potential PET-MAD, first guess at the structure, which DFT may not use (8 atoms): 16 s on 4 vCPUs (AMD EPYC).", "r²SCAN single point, 12 runs (8 atoms): from 18 s (224 k-points, light settings) to 61 s (224 k-points, spin-polarised, light settings) on 4 vCPUs (AMD EPYC), summing to 7.8 min.", "r²SCAN single point (8 atoms, 576 k-points): 16 s on 16 vCPUs (AMD EPYC).", "r²SCAN relaxation (8 atoms, 240 k-points, 5 steps): 17 s on 16 vCPUs (AMD EPYC).", "r²SCAN single point with band energies (8 atoms, 300 k-points, bands at 420 k-points): 23 s on 16 vCPUs (AMD EPYC).", "r²SCAN single point with density of states (8 atoms, 160 k-points, 1,280-point k-mesh for the density of states): 13 s on 16 vCPUs (AMD EPYC).", "r²SCAN+SOC single point with density of states (8 atoms, 160 k-points, 1,280-point k-mesh for the density of states): 72 s on 16 vCPUs (AMD EPYC).", "Together these used 70 vCPU-minutes."]}}